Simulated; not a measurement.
{"material": "amorphous SiO₂/largely crystalline HfO₂ with an oxide layer of 75% Yb and 25% Ti", "family": "dipole layers between amorphous silica and largely crystalline hafnia", "design": {"dopant": "Ti", "codopant": "Yb", "share": 75}, "added_cations_1e14_per_cm2": {"Ti": 1.81, "Yb": 5.44}, "method": "Learned potentials made this structure. NEP89 quenched the two films, and PET-MAD relaxed them, and then, with every mass set to 25 u, melted the middle of the stack at 5000 K, held it at 3200 K for 4.5 ps, cooled it to 1400 K in 9 ps and then to 100 K, and relaxed it. r²SCAN in VASP at 420 eV (PAW, Γ point, dipole correction) then relaxed it for up to 12 steps, towards 0.12 eV/Å. Atoms tagged 0 stayed where the potentials put them, and those tagged 2 moved as one body. A threshold shift is the vacuum step of a blank, which is the same stack with a layer of HfO₂, less this stack's. The learned potential is poor for open 4f shells, so it melted Lu in place of Yb, and only the DFT relaxation tells the two apart. There Yb is trivalent, with its 4f electrons held in the core, so their levels are left out of the gap. Our DFT code has no PAW file of Eu, Gd or Yb with 4f in the core, so VASP calculated these cells. The undoped ones are our DFT code's.", "check_against_measurements": "This method missed its check: for six elements, differences between mean shifts were 0.32 V off, where 0.25 was allowed and predicting no change gives 0.44. That supports a large change's direction, and not its size. The other quantities are unchecked. Measured with Ti alone, in other stacks: about +0.25 V for 1 nm of its oxide (Maeng et al., Applied Physics Letters 96, 082905, 2010). No measured shift was compared for Yb.", "limits": "There is no silicon channel, gate metal or fixed charge, and the layer was put at the interface by hand. The potentials have no explicit long-range electrostatics. PET-MAD's energies favour large dipoles more than r²SCAN's do, so it probably exaggerates differences between layers. The slab's free faces can set its gap. The melt's height is fixed by an assumed volume for each oxide, which the added thickness mostly repeats.", "note": "This is one small glass. Its step scatters from glass to glass by 0.6 to 1.2 V, depending on the layer, so only the mean of many is a prediction. A state's shares are of its weight inside VASP's PAW spheres, and another division would give other shares.", "zero_of_the_shifts": "The blank only adds HfO₂ to HfO₂, which should shift nothing, yet its vacuum step lies 0.26 ± 0.05 V from that of the stack with no layer, for an unknown cause. So the zero of these shifts is unsure by about that much, and those from the blank were mostly more negative than the measured ones. This layer's mean shift is negative from the blank and positive from the stack with no layer, so the calculation doesn't show which way it moves a threshold.", "threshold_shift_of_all_cells_V": {"mean": -0.137, "standard_error": 0.068, "cells": 126, "mean_from_the_stack_with_no_layer": 0.123}, "r2SCAN": {"vacuum_step_hafnia_less_silica_eV": -1.66, "slab_gap_eV": 3.514, "highest_filled_state_shares": {"O": 0.94, "Si": 0.01, "Hf": 0.0, "Ti": 0.0, "Yb": 0.05}, "lowest_empty_state_shares": {"O": 0.12, "Si": 0.0, "Hf": 0.03, "Ti": 0.77, "Yb": 0.07}, "threshold_shift_V": 0.035, "largest_force_left_eV_per_angstrom": 0.098, "dopants": {"Ti": {"effective_coordination_number": 4.36, "oxygen_bond_angstrom": 1.88, "share_of_its_oxygens_on_Si": 0.3, "share_of_its_oxygens_on_Hf": 0.6}, "Yb": {"effective_coordination_number": 5.43, "oxygen_bond_angstrom": 2.222, "share_of_its_oxygens_on_Si": 0.58, "share_of_its_oxygens_on_Hf": 0.46}}, "Si_O_Si_bridges": 38, "oxygens_on_one_Si": 20, "O_O_bonds": 0}, "structure_from_the_learned_potentials": {"cell_angstrom": [10.5, 10.5, 29.0], "elements": "O Si O O O O O O O O O O O Si Si Si O O Si Si O O O O Si Si O Si Si O Si O Si O O O O Si O Si Si O O O Si O O O O O Si O O O O O O O Si O Si O Si O O Si Si Si Si O O O O Hf O O O Hf O O O Hf O O Hf O O Hf Hf O O Hf O O O O Hf O O O O Hf Hf O Hf O Hf Hf O Hf O O O Hf O O Hf O O Hf O O O Hf Hf O Hf O O O O Hf Hf O O Hf O O O O O Hf O O Ti O Yb O Yb O O O Yb O O O O Yb Ti O O Yb O O Yb", "tags": "100110001110111100110010000011100110110001111101011010011110000111001100121121222111221122211111122121222221211212221121221121112212211221112221111111111111111111111", "positions_angstrom": [[5.215, 2.281, 11.634], [8.002, 7.991, 6.077], [7.133, 3.147, 7.448], [7.854, 6.536, 9.315], [0.531, 5.241, 9.963], [8.863, 3.274, 5.54], [6.727, 7.056, 5.69], [1.797, 2.548, 8.527], [8.169, 6.389, 11.946], [6.808, 7.019, 17.672], [5.333, 8.053, 15.51], [3.029, 1.208, 6.613], [1.267, 9.361, 11.79], [6.237, 1.151, 11.111], [0.722, 4.047, 11.085], [8.002, 0.27, 16.235], [7.755, 9.486, 5.415], [6.931, 1.698, 5.191], [5.501, 6.971, 16.672], [1.628, 7.804, 11.921], [6.109, 5.636, 7.823], [7.339, 0.576, 7.552], [0.352, 4.204, 12.599], [2.779, 5.827, 8.429], [5.842, 5.8, 6.236], [6.678, 1.872, 8.318], [9.803, 2.257, 7.996], [6.895, 0.259, 5.993], [4.666, 9.298, 9.64], [2.331, 7.073, 10.648], [0.763, 10.416, 19.665], [10.271, 7.116, 8.208], [10.006, 3.238, 6.677], [3.305, 9.604, 10.474], [2.463, 4.338, 10.951], [5.298, 10.439, 5.995], [5.88, 5.685, 10.674], [6.558, 6.053, 12.176], [10.113, 4.796, 7.123], [2.876, 5.554, 6.829], [8.895, 7.682, 8.867], [7.083, 1.873, 9.878], [9.066, 3.331, 18.673], [5.743, 10.234, 10.425], [9.119, 7.673, 11.86], [2.407, 1.302, 11.804], [8.03, 8.326, 7.662], [1.046, 9.281, 14.694], [1.516, 6.285, 6.244], [2.433, 7.311, 13.243], [2.015, 0.029, 10.919], [4.183, 9.732, 8.161], [7.004, 0.743, 12.494], [0.881, 2.665, 6.028], [4.234, 6.1, 6.105], [9.191, 8.373, 10.345], [4.404, 10.175, 14.466], [5.965, 7.477, 12.735], [2.116, 5.664, 9.897], [3.01, 3.944, 6.636], [10.464, 6.344, 6.784], [6.355, 4.455, 5.421], [4.367, 0.51, 7.198], [0.152, 7.115, 12.183], [0.951, 0.428, 9.679], [6.24, 6.432, 9.277], [2.219, 2.569, 6.947], [7.271, 3.165, 5.835], [0.452, 1.9, 9.155], [5.356, 7.834, 9.383], [9.401, 7.14, 5.778], [5.075, 1.674, 8.101], [4.332, 4.676, 19.536], [9.113, 10.004, 23.381], [7.484, 9.401, 16.905], [6.879, 4.735, 19.379], [5.613, 8.54, 21.988], [8.287, 8.365, 18.401], [2.113, 0.763, 21.801], [2.114, 3.288, 21.989], [7.364, 0.797, 23.757], [5.714, 0.264, 19.707], [0.614, 2.022, 17.112], [9.956, 10.196, 18.644], [7.362, 7.422, 22.277], [3.862, 6.048, 23.748], [10.265, 4.736, 16.56], [3.43, 4.633, 16.114], [2.114, 10.005, 23.382], [3.864, 8.856, 23.808], [9.111, 0.757, 21.798], [5.539, 3.173, 18.957], [0.296, 1.45, 20.143], [10.22, 6.84, 14.924], [7.057, 2.081, 20.11], [4.389, 7.08, 17.891], [0.388, 6.569, 16.956], [3.864, 0.798, 23.752], [2.114, 8.538, 21.99], [9.364, 10.444, 15.409], [5.614, 6.014, 21.796], [2.311, 5.289, 19.728], [3.863, 2.173, 22.282], [9.113, 3.283, 21.992], [5.614, 4.757, 23.378], [7.36, 3.607, 23.807], [3.862, 7.424, 22.279], [9.05, 5.053, 19.765], [7.362, 8.856, 23.804], [4.83, 1.148, 15.856], [4.109, 2.02, 19.888], [0.365, 3.604, 23.807], [0.452, 4.684, 20.14], [5.614, 10.006, 23.381], [9.115, 8.535, 21.989], [0.361, 6.046, 23.757], [8.821, 1.337, 19.335], [4.336, 3.033, 17.198], [9.117, 6.007, 21.796], [2.545, 2.133, 18.022], [2.108, 6.012, 21.798], [3.864, 3.607, 23.807], [1.667, 6.72, 18.578], [2.83, 8.454, 18.832], [0.363, 7.418, 22.282], [9.43, 6.562, 18.578], [5.628, 6.387, 19.541], [3.7, 7.043, 20.236], [0.364, 8.854, 23.809], [7.363, 6.048, 23.749], [2.252, 4.148, 17.935], [2.113, 4.756, 23.38], [7.362, 2.17, 22.283], [7.586, 10.046, 19.519], [2.729, 4.116, 14.349], [0.364, 2.17, 22.281], [5.613, 3.29, 21.987], [2.071, 0.207, 18.737], [8.752, 8.664, 13.15], [2.878, 1.028, 16.402], [5.616, 0.764, 21.8], [9.114, 4.755, 23.381], [0.361, 0.795, 23.753], [4.494, 9.365, 19.38], [9.548, 3.085, 16.716], [5.209, 5.483, 16.067], [6.937, 2.763, 13.745], [8.536, 2.982, 15.25], [0.83, 10.361, 16.646], [2.349, 8.79, 16.936], [4.93, 2.546, 14.495], [2.194, 6.239, 15.879], [3.172, 8.45, 14.983], [7.336, 7.378, 20.143], [8.378, 1.394, 17.349], [6.812, 0.69, 15.21], [0.065, 2.706, 10.494], [3.518, 2.854, 12.628], [9.903, 8.641, 14.747], [6.477, 4.696, 13.042], [5.686, 1.168, 17.909], [6.301, 9.323, 13.696], [9.919, 8.368, 16.825], [1.031, 8.867, 19.998], [1.144, 5.61, 13.925]]}, "structure_after_r2SCAN": {"cell_angstrom": [10.5, 10.5, 29.0], "elements": "O Si O O O O O O O O O O O Si Si Si O O Si Si O O O O Si Si O Si Si O Si O Si O O O O Si O Si Si O O O Si O O O O O Si O O O O O O O Si O Si O Si O O Si Si Si Si O O O O Hf O O O Hf O O O Hf O O Hf O O Hf Hf O O Hf O O O O Hf O O O O Hf Hf O Hf O Hf Hf O Hf O O O Hf O O Hf O O Hf O O O Hf Hf O Hf O O O O Hf Hf O O Hf O O O O O Hf O O Ti O Yb O Yb O O O Yb O O O O Yb Ti O O Yb O O Yb", "tags": "100110001110111100110010000011100110110001111101011010011110000111001100121121222111221122211111122121222221211212221121221121112212211221112221111111111111111111111", "positions_angstrom": [[5.181, 2.268, 11.527], [8.002, 7.991, 6.077], [7.133, 3.147, 7.448], [7.867, 6.51, 9.297], [0.416, 5.162, 9.816], [8.863, 3.274, 5.54], [6.727, 7.056, 5.69], [1.797, 2.548, 8.527], [8.056, 6.355, 11.9], [6.508, 7.014, 17.418], [5.053, 8.058, 15.294], [3.029, 1.208, 6.613], [1.182, 9.393, 11.704], [6.208, 1.127, 11.042], [0.561, 4.024, 10.996], [7.766, 0.258, 15.986], [7.755, 9.486, 5.415], [6.931, 1.698, 5.191], [5.228, 6.919, 16.395], [1.48, 7.826, 11.806], [6.109, 5.636, 7.823], [7.339, 0.576, 7.552], [0.079, 4.248, 12.464], [2.779, 5.827, 8.429], [5.842, 5.8, 6.236], [6.678, 1.872, 8.318], [9.803, 2.257, 7.996], [6.895, 0.259, 5.993], [4.651, 9.254, 9.62], [2.114, 7.093, 10.513], [0.484, 10.418, 19.391], [10.271, 7.116, 8.208], [10.006, 3.238, 6.677], [3.286, 9.528, 10.466], [2.313, 4.371, 10.937], [5.298, 10.439, 5.995], [5.832, 5.631, 10.603], [6.442, 6.022, 12.112], [10.113, 4.796, 7.123], [2.876, 5.554, 6.829], [8.895, 7.682, 8.867], [7.107, 1.855, 9.864], [8.758, 3.254, 18.488], [5.72, 10.208, 10.385], [8.959, 7.668, 11.798], [2.398, 1.306, 11.65], [8.03, 8.326, 7.662], [0.82, 9.252, 14.492], [1.516, 6.285, 6.244], [2.304, 7.288, 13.091], [2.001, 0.001, 10.824], [4.183, 9.732, 8.161], [6.949, 0.715, 12.42], [0.881, 2.665, 6.028], [4.234, 6.1, 6.105], [9.097, 8.414, 10.322], [4.19, 10.184, 14.231], [5.837, 7.455, 12.613], [1.989, 5.648, 9.826], [3.01, 3.944, 6.636], [10.464, 6.344, 6.784], [6.355, 4.455, 5.421], [4.367, 0.51, 7.198], [0.003, 7.155, 12.11], [0.969, 0.365, 9.556], [6.248, 6.416, 9.255], [2.219, 2.569, 6.947], [7.271, 3.165, 5.835], [0.453, 1.853, 9.117], [5.364, 7.814, 9.36], [9.401, 7.14, 5.778], [5.075, 1.674, 8.101], [4.029, 4.603, 19.313], [8.773, 9.883, 23.074], [7.272, 9.332, 16.556], [6.561, 4.68, 19.039], [5.272, 8.419, 21.681], [7.98, 8.324, 18.113], [1.773, 0.642, 21.494], [1.774, 3.168, 21.682], [7.023, 0.676, 23.45], [5.391, 0.183, 19.4], [0.362, 2.005, 16.896], [9.681, 10.214, 18.363], [7.022, 7.301, 21.971], [3.521, 5.927, 23.442], [9.969, 4.711, 16.457], [3.206, 4.659, 15.912], [1.773, 9.884, 23.076], [3.524, 8.735, 23.502], [8.771, 0.637, 21.491], [5.233, 3.124, 18.719], [-0.017, 1.433, 19.891], [9.971, 6.792, 14.743], [6.715, 1.988, 19.829], [4.07, 6.914, 17.588], [0.102, 6.542, 16.738], [3.523, 0.677, 23.446], [1.773, 8.417, 21.683], [9.154, 10.472, 15.19], [5.274, 5.893, 21.489], [2.01, 5.244, 19.437], [3.523, 2.052, 21.975], [8.773, 3.162, 21.686], [5.273, 4.636, 23.071], [7.02, 3.487, 23.501], [3.521, 7.303, 21.972], [8.733, 5.03, 19.465], [7.022, 8.735, 23.497], [4.576, 1.145, 15.607], [3.794, 1.936, 19.61], [0.024, 3.484, 23.501], [0.125, 4.702, 19.824], [5.274, 9.886, 23.074], [8.774, 8.414, 21.683], [0.02, 5.925, 23.451], [8.508, 1.275, 19.093], [4.09, 3.033, 16.961], [8.776, 5.886, 21.49], [2.296, 2.109, 17.75], [1.767, 5.891, 21.492], [3.523, 3.486, 23.5], [1.369, 6.706, 18.341], [2.518, 8.409, 18.584], [0.022, 7.297, 21.976], [9.124, 6.572, 18.324], [5.309, 6.316, 19.252], [3.377, 6.97, 19.946], [0.023, 8.734, 23.502], [7.022, 5.928, 23.442], [1.987, 4.112, 17.691], [1.772, 4.635, 23.074], [7.022, 2.049, 21.976], [7.263, 9.973, 19.204], [2.534, 4.121, 14.162], [0.023, 2.049, 21.975], [5.273, 3.169, 21.68], [1.798, 0.216, 18.472], [8.515, 8.668, 13.04], [2.614, 1.035, 16.121], [5.275, 0.643, 21.494], [8.773, 4.634, 23.074], [0.021, 0.674, 23.446], [4.249, 9.226, 19.06], [9.295, 3.041, 16.549], [4.994, 5.452, 15.734], [6.768, 2.714, 13.575], [8.328, 2.942, 15.055], [0.591, 10.376, 16.397], [2.118, 8.803, 16.71], [4.738, 2.554, 14.284], [1.914, 6.202, 15.699], [2.935, 8.498, 14.775], [7.017, 7.272, 19.869], [8.065, 1.361, 17.134], [6.558, 0.703, 15.007], [0.036, 2.607, 10.474], [3.453, 2.905, 12.461], [9.667, 8.615, 14.602], [6.319, 4.679, 12.974], [5.342, 1.076, 17.625], [6.102, 9.309, 13.54], [9.696, 8.375, 16.611], [0.738, 8.863, 19.705], [0.959, 5.624, 13.744]]}, "run_times": ["melt and quench of 2 cells with the learned potential PET-MAD, 64 runs (165 atoms): 2,220 to 6,643 s each on 4 vCPUs (AMD EPYC, Intel Xeon).", "r²SCAN relaxation in VASP, 127 runs (165 atoms): 1,233 to 15,288 s each on 16 vCPUs (AMD EPYC, Intel Xeon).", "HSE06 single point in VASP, 4 runs (165 atoms): 1,239 to 1,842 s each on 16 vCPUs (AMD EPYC, Intel Xeon)."]}